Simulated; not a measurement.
{"formula": "Ba6MgPd", "space_group": "Amm2", "property": "Bader charges", "method": {"name": "r²SCAN, with Bader's analysis of the density", "program": "our DFT code", "known_error": "In our tests on over 100 crystals, our DFT code's and VASP's mean charges of an element differed by 0.01 e in the median, and by about 0.3 e at most, in perchlorates, where our DFT code's match a calculation with all the electrons."}, "notes": ["Sites are numbered by element in the order of the structure's list, and are given only where an element's atoms differ by 0.05 e or more.", "A Bader charge is not an oxidation state: in a salt it's usually smaller, and in an alloy it also counts how the atoms share the space.", "Our own script averages the atoms' charges, and gives any maximum of the density on a bond between two like atoms of a non-metal or metalloid to those atoms.", "The remaining notes are on the crystal's structure and ground state.", "r²SCAN can give a metal moments that are too large, or that the real one lacks, and can choose the wrong order."], "caution": "Some of these results are doubtful; see the notes after them.", "structure": {"cell": {"a": 4.637, "b": 12.385, "c": 14.62}, "sites": [["Ba", "2a", 0, 0, 0], ["Ba", "2b", 0.5, 0, 0.247], ["Ba", "4d", 0, 0.1621, 0.6972], ["Ba", "4e", 0.5, 0.2222, 0.4586], ["Mg", "2a", 0, 0, 0.4757], ["Pd", "2b", 0.5, 0, 0.5693]], "relaxed_in": "r²SCAN", "starting_structure": "a calculated one from the Alexandria database"}, "values": {"mean_charges_e": null}, "ground_state": {"method": "r²SCAN", "program": "our DFT code", "energy_above_hull_meV_per_atom": 51, "magnetic_order": "ferromagnetic"}, "notes_on_the_results": {"notes": ["A run for this analysis departs from the ground state's: a moment differs by 0.28 μB. So one of the two isn't converged, or they are in different states. For that reason its figures, which follow, don't count as the crystal's values.", "Bader charges, in e, as each element's mean: Ba +0.34, Mg +0.18 and Pd −2.24.", "Where an element's atoms differ, their charges by site are: Ba1 −0.37, Ba2 +0.29, Ba3 +0.73 and Ba4 +0.33.", "The atoms' regions have mean volumes, in Å³, of: Ba 56.7, Mg 31.7 and Pd 47.8.", "The remaining notes are on the crystal's structure and ground state.", "The crystal's relaxation moved far from the starting structure."]}, "run_times": {"this_property": ["Our DFT code, r²SCAN single point with Bader charges (8 atoms, 216 k-points, spin-polarised): 7.7 min on 16 vCPUs (AMD EPYC)."]}}